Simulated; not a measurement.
{"formula": "C20H14N2", "space_group": "P-1", "property": "spin–orbit splittings at the band edges", "method": {"name": "r²SCAN with spin–orbit coupling", "program": "dft", "known_error": "In our tests on 11 semiconductors with no atom heavier than tellurium, r²SCAN's split-off energies were typically 5% under the measured ones (in Carrier and Wei, arXiv:cond-mat/0403409), while its gaps are usually too narrow, and its spin splittings have had only one test against measurement (Sakano et al., arXiv:1205.3005)."}, "notes": ["The bands, and so the gap, were made self-consistent with spin–orbit coupling, with no atom moved.", "The crystal has an inversion, which with time reversal keeps every level twofold, so no band's spins are split.", "Coordinates of k are in the reciprocal axes of the conventional cell.", "The remaining notes are on the crystal's structure and ground state.", "In a crystal of molecules, the gap in r²SCAN+rVV10 was typically 35 to 45% narrower than by G₀W₀ in our tests."], "structure": {"cell": {"a": 6.265, "b": 7.34, "c": 8.389, "alpha": 79.94, "beta": 73.38, "gamma": 73.48}, "sites": [["C", "2i", 0.0118, 0.0813, 0.0348], ["C", "2i", 0.1394, 0.6619, 0.7885], ["C", "2i", 0.1706, 0.8125, 0.8514], ["C", "2i", 0.2184, 0.1372, 0.9909], ["C", "2i", 0.2332, 0.289, 0.0613], ["C", "2i", 0.2569, 0.6643, 0.3], ["C", "2i", 0.287, 0.0664, 0.4622], ["C", "2i", 0.3354, 0.763, 0.3577], ["C", "2i", 0.3649, 0.183, 0.5335], ["C", "2i", 0.4203, 0.8817, 0.4279], ["H", "2i", 0.1209, 0.1172, 0.4336], ["H", "2i", 0.1806, 0.5767, 0.2526], ["H", "2i", 0.2816, 0.5789, 0.7009], ["H", "2i", 0.26, 0.3251, 0.5595], ["H", "2i", 0.3367, 0.8456, 0.8086], ["H", "2i", 0.3685, 0.0651, 0.9027], ["H", "2i", 0.3936, 0.333, 0.0264], ["N", "2i", 0.059, 0.3893, 0.1706]], "relaxed_in": "r²SCAN+rVV10", "starting_structure": "a measured one from the Crystallography Open Database"}, "values": {"r²SCAN_gap_without_the_coupling_eV": 2.99, "r²SCAN_gap_with_the_coupling_eV": 2.99, "valence_top_at": "near k = (0.35, 0.01, 0.28)", "conduction_bottom_at": "near k = (0.42, 0.13, 0.12)", "valence_spin_splitting_meV": 0, "valence_spin_splitting_coefficient_α_eV_Å": 0, "conduction_spin_splitting_meV": 0, "conduction_spin_splitting_coefficient_α_eV_Å": 0}, "ground_state": {"method": "r²SCAN+rVV10", "program": "dft", "energy_above_hull_meV_per_atom": 304, "magnetic_order": "none"}, "notes_on_the_results": {"notes": ["Without the coupling, neither edge is a threefold level that lies clear of the other bands, so no split-off energy is given.", "The remaining notes are on the crystal's structure and ground state.", "Its volume ends 7% smaller than in the measured structure from which it began. The calculation leaves out thermal and zero-point expansion."]}, "run_times": {"this_property": ["r²SCAN single point, 2 runs (36 atoms): 5 s (32 k-points) and 8 s (120 k-points) on 16 vCPUs (AMD EPYC).", "r²SCAN single point with band energies, 3 runs (36 atoms, 32 k-points): from 7 s (bands at 15 k-points) to 10 s (bands at 132 k-points) on 16 vCPUs (AMD EPYC), summing to 26 s.", "r²SCAN+SOC single point with band energies (36 atoms, 32 k-points, with a search for the band edges over many further k-points): 15 s on 16 vCPUs (AMD EPYC).", "Together these used 14 vCPU-minutes."]}}